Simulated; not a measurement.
{"formula": "Bi2GeSe4", "space_group": "R3m", "property": "spin–orbit splittings at the band edges", "method": {"name": "r²SCAN with spin–orbit coupling", "program": "dft", "known_error": "In our tests on 11 semiconductors with no atom heavier than tellurium, r²SCAN's split-off energies were typically 5% under the measured ones (in Carrier and Wei, arXiv:cond-mat/0403409), while its gaps are usually too narrow, and its spin splittings have had only one test against measurement (Sakano et al., arXiv:1205.3005)."}, "notes": ["The bands, and so the gap, were made self-consistent with spin–orbit coupling, with no atom moved.", "The remaining notes are on the crystal's structure and ground state.", "Without spin–orbit coupling, the gap in r²SCAN+rVV10 of a compound of Pb, Bi or Po can be far wider than the real one, as it is in PbTe and Bi₂Te₃.", "With spin–orbit coupling a gap in r²SCAN+rVV10 is usually too narrow, so it needn't be nearer the real one than the gap without."], "structure": {"cell": {"a": 4.068, "c": 39.996}, "sites": [["Bi", "3a", 0, 0, 0], ["Bi", "3a", 0, 0, 0.4317], ["Ge", "3a", 0, 0, 0.5709], ["Se", "3a", 0, 0, 0.1378], ["Se", "3a", 0, 0, 0.2927], ["Se", "3a", 0, 0, 0.7147], ["Se", "3a", 0, 0, 0.8736]], "relaxed_in": "r²SCAN+rVV10", "starting_structure": "a calculated one, made by putting other elements into a structure from the Materials Project or the Crystallography Open Database and relaxing it with the learned potential PET-OMat"}, "values": {"r²SCAN_gap_without_the_coupling_eV": 0.34, "r²SCAN_gap_with_the_coupling_eV": 0.0}, "ground_state": {"method": "r²SCAN+rVV10", "program": "dft", "energy_above_hull_meV_per_atom": 47, "magnetic_order": "none"}, "notes_on_the_results": {"notes": ["With the coupling any gap is under 0.05 eV in this functional, so there are no band edges to tell of.", "The remaining notes are on the crystal's structure and ground state.", "Another structure of this formula, one built by analogy with a form of PbBi₂Se₄, in space group R-3m, lies 20 meV per atom below the crystal."]}, "run_times": {"this_property": ["r²SCAN single point, 2 runs (7 atoms): 5 s (64 k-points) and 7 s (256 k-points) on 4 vCPUs (AMD EPYC 9R45).", "r²SCAN single point with band energies, 2 runs (7 atoms, 128 k-points): 16 s (bands at 22 k-points) and 23 s (bands at 89 k-points) on 4 vCPUs.", "r²SCAN+SOC single point with band energies (7 atoms, 100 k-points, with a search for the band edges over many further k-points): 90 s on 16 vCPUs (AMD EPYC).", "Together these used 27 vCPU-minutes."]}}